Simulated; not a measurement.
{"formula": "RbK2Al3F12", "space_group": "R-3m", "property": "band gap", "method": {"name": "HSE06, without phonons or spin–orbit coupling, but for the values that name the coupling", "program": "dft"}, "values": {"band_gap_eV": 8.93, "gap_type": "direct", "valence_top_at": "Γ", "conduction_bottom_at": "Γ", "least_direct_gap_eV": 8.93, "band_gap_with_spin_orbit_eV": 8.91}, "structure": {"cell": {"a": 7.041, "c": 17.874}, "sites": [["Rb", "3a", 0, 0, 0], ["K", "6c", 0, 0, 0.3732], ["Al", "9d", 0.5, 0, 0.5], ["F", "18h", 0.1253, 0.8747, 0.1508], ["F", "18h", 0.1385, 0.8615, 0.7377]], "relaxed_in": "r²SCAN", "starting_structure": "a calculated one from the Alexandria database"}, "ground_state": {"method": "r²SCAN", "program": "dft", "energy_above_hull_meV_per_atom": 32, "band_gap_eV": 7.63, "magnetic_order": "none"}, "notes_on_the_results": {"notes": ["The gap with spin–orbit coupling is HSE06's, less the 0.02 eV that the coupling takes from the gap in r²SCAN on this structure."], "on_the_method": {"known_error": "In our tests on 19 halides to which it gave over 6 eV, HSE06 was 2 eV narrower than the measured gap on average."}}, "run_times": {"this_property": ["HSE06 single point with band energies (18 atoms, 3×3×3 k-mesh, bands at 3 k-points): 26 s on 16 vCPUs (Intel Xeon).", "r²SCAN+SOC single point with band energies (18 atoms, 50 k-points, with a search for the band edges over many further k-points): 11 s on 16 vCPUs (Intel Xeon).", "Together these used 9.9 vCPU-minutes.", "Of these, the runs added for a study of the band edges with spin–orbit coupling (methods run: r²SCAN+SOC) used 2.9 vCPU-minutes.", "A calculation may also rest on runs that weren't added for it."]}}